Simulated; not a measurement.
{"formula": "Tl2CdGeS4", "space_group": "I-42m", "property": "spin–orbit splittings at the band edges", "method": {"name": "r²SCAN with spin–orbit coupling", "program": "dft", "known_error": "In our tests on 11 semiconductors with no atom heavier than tellurium, r²SCAN's split-off energies were typically 5% under the measured ones (in Carrier and Wei, arXiv:cond-mat/0403409), while its gaps are usually too narrow, and its spin splittings have had only one test against measurement (Sakano et al., arXiv:1205.3005)."}, "notes": ["The bands, and so the gap, were made self-consistent with spin–orbit coupling, with no atom moved.", "Coordinates of k are in the reciprocal axes of the conventional cell.", "The remaining notes are on the crystal's structure and ground state.", "Without spin–orbit coupling, a narrow gap in r²SCAN+rVV10 of a compound of Sb, Te, Hg or Tl can be too wide as well as too narrow.", "With spin–orbit coupling a gap in r²SCAN+rVV10 is usually too narrow, so it needn't be nearer the real one than the gap without."], "structure": {"cell": {"a": 7.732, "c": 6.536}, "sites": [["Tl", "4c", 0, 0.5, 0], ["Cd", "2a", 0, 0, 0], ["Ge", "2b", 0, 0, 0.5], ["S", "8i", 0.1607, 0.1607, 0.2879]], "relaxed_in": "r²SCAN+rVV10", "starting_structure": "a calculated one, made by putting other elements into a structure from the Materials Project or the Crystallography Open Database and relaxing it with the learned potential PET-OMat"}, "values": {"r²SCAN_gap_without_the_coupling_eV": 1.23, "r²SCAN_gap_with_the_coupling_eV": 0.99, "valence_top_at": "zone-boundary point k = (1, 0, 0)", "conduction_bottom_at": "zone-boundary point k = (1, 0, 0)", "valence_spin_splitting_meV": 0, "valence_spin_splitting_coefficient_α_eV_Å": "under 0.05", "conduction_spin_splitting_meV": 0, "conduction_spin_splitting_coefficient_α_eV_Å": 0.12}, "ground_state": {"method": "r²SCAN+rVV10", "program": "dft", "energy_above_hull_meV_per_atom": 0, "magnetic_order": "none"}, "notes_on_the_results": {"notes": ["Without the coupling, neither edge is a threefold level that lies clear of the other bands, so no split-off energy is given.", "Spins at the valence edge: the band's two branches lie within 1 meV of each other. Near the zone-boundary point k = (1, 0, 0) they have no splitting that is linear in k, or one with a coefficient under 0.05 eV Å. The fit gives about 0.015, which is too small to be resolved here.", "Spins at the conduction edge: the band's two branches lie within 1 meV of each other. Near the zone-boundary point k = (1, 0, 0) they part by 2αk, with a linear coefficient α of 0.12 eV Å across [0 0 1] and next to nothing along it. The spins turn the opposite way to k as k goes round the point, in Dresselhaus's pattern. Their component along any one axis makes up at most 50% of their squared length, with each direction of k weighted by its splitting squared. Rashba's pattern makes up 0% of the spins' squared length, with the same weights."]}, "run_times": {"this_property": ["r²SCAN single point, 2 runs (8 atoms): 6 s (45 k-points) and 7 s (192 k-points) on 4 vCPUs.", "r²SCAN single point with band energies, 2 runs (8 atoms, 45 k-points): 7 s (bands at 8 k-points) and 37 s (bands at 36 k-points) on 4 vCPUs.", "r²SCAN+SOC single point with band energies (8 atoms, 45 k-points, with a search for the band edges over many further k-points): 18 s on 16 vCPUs (Intel Xeon).", "Together these used 8.6 vCPU-minutes."]}}